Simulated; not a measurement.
{"formula": "NaNd2OsO6", "space_group": "P2_1/c", "property": "magnetic ground state among collinear orders", "method": {"name": "r²SCAN", "program": "our DFT code", "known_error": "On insulators without a U in our tests, it told rightly whether a magnet has a net moment or is an antiferromagnet in 124 of 135, missed measured ordered moments by 0.4 μB on average, and gave an order to 9 of 22 that really have none. Its competing phases and elements may have used one too. Put on one zero, their energies agreed within 0.13 meV per atom in nine of ten, but about one magnetic run in fifty ended in another state."}, "notes": ["The moments are spins alone, and a site's is that within a sphere whose radius is about 0.4 of its atom's shortest bond. That holds only a third to three quarters of a 4d or 5d ion's spin.", "A label such as O1 counts that element's sites, in the structure's order.", "The values with spin–orbit coupling rest on a further run, with no atom moved and the spins started along c. All the others leave it out. That run, and the one without it on the same k-points, are VASP's in r²SCAN, since our DFT code can't add it with our PAW files that hold 4f electrons in the core. VASP's hold them there too.", "Nd is calculated as trivalent, with its 4f electrons held in the core, so their moment and levels are left out. Its PAW file is pslibrary's, regenerated with an added f projector that was set by agreement with VASP.", "With spin–orbit coupling a gap in r²SCAN is usually too narrow, so it needn't be nearer the real one than the gap without.", "The ground state's values with spin–orbit coupling are our DFT code's without it, plus the changes that VASP finds in r²SCAN, since our DFT code can't add it with our PAW files that hold 4f electrons in the core.", "The magnetic orders were compared without spin–orbit coupling, which is strong on Os, and can change which is lowest."], "caution": "Some of these results are doubtful; see the notes after them.", "values": {"magnetic_order_without_4f_moments": "antiferromagnetic", "kind_of_order_is_decided_in_this_method": true, "net_moment_without_4f_moments_μB_per_formula_unit": 0.0, "site_moments_without_4f_moments_μB": {"Os": [1.37, -1.37], "O1": [0.13, -0.13], "O2": [0.11, -0.11], "O3": [0.11, -0.11]}, "with_spin_orbit": {"sizes_of_spin_moments_without_4f_moments_μB": {"Os": 1.34}, "net_spin_moment_without_4f_moments_μB_per_formula_unit": 0.07}, "without_it_on_the_same_k_points": {"sizes_of_spin_moments_without_4f_moments_μB": {"Os": 1.38}, "net_spin_moment_without_4f_moments_μB_per_formula_unit": 0.0}, "list_of_orders": [{"order": "spins opposed in none of the Os–Os pairs at 5.52 Å, half at 5.64 Å and all at 5.94 Å", "energy_meV_per_magnetic_atom": -13.0}, {"order": "spins opposed in all of the Os–Os pairs at 5.52 Å, half at 5.64 Å and all at 5.94 Å", "energy_meV_per_magnetic_atom": -12.8}, {"order": "the ground state's order (spins opposed in none of the Os–Os pairs at 5.52 Å, all at 5.64 Å and none at 5.94 Å)", "energy_meV_per_magnetic_atom": -12.7}, {"order": "spins opposed in all of the Os–Os pairs at 5.52 Å, none at 5.64 Å and none at 5.94 Å", "energy_meV_per_magnetic_atom": -7.3}, {"order": "parallel spins", "energy_meV_per_magnetic_atom": 0}]}, "structure": {"cell": {"a": 5.52, "b": 5.935, "c": 9.6, "beta": 124.08}, "sites": [["Na", "2a", 0, 0, 0], ["Nd", "4e", 0.2259, 0.0716, 0.7471], ["Os", "2d", 0.5, 0, 0.5], ["O", "4e", 0.1564, 0.1742, 0.4486], ["O", "4e", 0.2678, 0.7189, 0.433], ["O", "4e", 0.3864, 0.0481, 0.2684]], "relaxed_in": "r²SCAN", "starting_structure": "a measured one from the Crystallography Open Database"}, "measured": ["The measured magnetic order of its Nd atoms is antiferromagnetic, type I for Os, with canted Nd moments, at 4 K, by neutron diffraction, on a powder (Aczel et al., arXiv:1304.6687, 2013). The calculation holds the 4f electrons of Nd in the core, and so leaves out their moments.", "The measured ordered moment of its Nd atoms is 1.6 μB, at 4 K, by neutron diffraction, on a powder (Aczel et al., arXiv:1304.6687, 2013). The calculation holds the 4f electrons of Nd in the core, and so leaves out their moments.", "A real order can be non-collinear, or repeat over a longer distance than any of the few arrangements that are calculated.", "An ordered moment that is measured by neutrons includes the orbital part, and in an antiferromagnet is lowered by zero-point fluctuations of the spins, while a calculated one is the spin within a sphere."], "ground_state": {"method": "r²SCAN", "program": "our DFT code", "energy_above_hull_meV_per_atom": 0}, "notes_on_the_results": {"notes": ["By their coarse meshes of k-points, the list's energies can be several meV off.", "Spins are parallel out to 5.52 Å, and opposed in all of the Os–Os pairs at 5.64 Å and in all at 5.71 Å. The spins form alternating (001) layers, 4.0 Å apart.", "No state is clearly lower than this one, of those found from nine collinear starts. The list's distances and energies, per Os, are from rougher runs with fewer k-points, on the structure relaxed from parallel spins. With the full k-points, and relaxed only where that promised a gain, this state lies 12.7 meV per Os below parallel spins. Relaxing this order promised next to no gain, so its structure is the one to which the parallel start relaxed. The list leaves out further states, from −6.9 up.", "The ground state's band edges weren't searched for again with spin–orbit coupling, so its gap with that may be too wide.", "Without a U, the gap in r²SCAN of a compound with moments on an open d shell can be several times too narrow."]}}